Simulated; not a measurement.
{"formula": "Er3O2F5", "space_group": "Pnma", "property": "electric field gradients and quadrupole couplings", "method": {"name": "r²SCAN", "program": "our DFT code", "known_error": "In our tests on 74 crystals, 83 quadrupole couplings of various elements lay typically 10% from the measured ones, and within 25% four times in five, though small ones can be far off."}, "notes": ["The gradients are for atoms at rest. Vzz is the tensor's principal value of largest size. A coupling is the size of eQVzz/h, for the isotope's tabulated quadrupole moment Q (Stone, IAEA, INDC(NDS)-0833, 2021). A site's number counts its element's sites in the structure's order.", "Any hyperfine field from the 4f moments of Er is left out.", "The remaining notes are on the crystal's structure and ground state.", "Er is calculated as trivalent, with its 4f electrons held in the core, so their moment and levels are left out. Its PAW file is pslibrary's, regenerated with an added f projector that was set by agreement with VASP.", "The gap in r²SCAN is usually too narrow, but the 4f levels that are left out, above all Pr's and Tb's, can really lie inside a wide gap, and make the real one narrower still."], "caution": "Some of these results are doubtful; see the notes after them.", "values": {"sites": {"Er1": {"Vzz_1e21_V_per_m2": null}, "Er2": {"Vzz_1e21_V_per_m2": null}, "O": {"Vzz_1e21_V_per_m2": -0.79, "asymmetry": 0.62, "Vzz_axis": "at 43° to its shortest bond (to Er)", "isotope": "17O", "quadrupole_coupling_size_MHz": 0.489, "highest_NQR_line_MHz": 0.138}, "F1": {"Vzz_1e21_V_per_m2": 2.53, "asymmetry": 0.28}, "F2": {"Vzz_1e21_V_per_m2": -2.61, "asymmetry": 0.93}, "F3": {"Vzz_1e21_V_per_m2": -3.93, "asymmetry": 0.56}}}, "structure": {"cell": {"a": 5.557, "b": 16.897, "c": 5.294}, "sites": [["Er", "4c", 0.2383, 0.25, 0.0415], ["Er", "8d", 0.1737, 0.0972, 0.4622], ["O", "8d", 0.0378, 0.6684, 0.7973], ["F", "4c", 0.1134, 0.25, 0.6385], ["F", "8d", 0.115, 0.5137, 0.7158], ["F", "8d", 0.1646, 0.6261, 0.3269]], "relaxed_in": "r²SCAN", "starting_structure": "a calculated one from the Materials Project"}, "ground_state": {"method": "r²SCAN", "program": "our DFT code", "energy_above_hull_meV_per_atom": 0, "magnetic_order_without_4f_moments": "none"}, "notes_on_the_results": {"notes": ["In 10²¹ V/m², Vzz comes out as −7.88 (asymmetry 0.45) at Er1 and +16.1 (asymmetry 0.64) at Er2. That isn't given as a value, since the 4f electrons are frozen as a round shell, which leaves out their own gradient.", "By Löwdin's projections, O's p orbital along the axis of Vzz holds 1.67 electrons, and the two across it 1.66 each on average. These counts move charge from anions to cations, so they compare only between sites with like neighbours, and to about 0.03 electron. In our tests an imbalance of under 0.2 electron followed the gradient poorly.", "Where the asymmetry is near 1, Vzz's sign and axis say little."]}, "run_times": {"this_property": ["Our DFT code, r²SCAN single point with electric field gradients (40 atoms, 100 k-points): 20 s on 16 vCPUs (AMD EPYC).", "Our DFT code, r²SCAN single point (40 atoms, 100 k-points): 34 s on 16 vCPUs (AMD EPYC).", "Together these used 14 vCPU-minutes."]}}